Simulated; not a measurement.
{"defect": "a vacancy of O", "passivant": "Cl", "place": "1.0 Å into the amorphous Al₂O₃ from interface 1, the upper As-terminated (001) face of In₀.₅Ga₀.₅As under Al₂O₃", "stack": "Al₂O₃ on As-terminated In₀.₅Ga₀.₅As(001)", "series": ["the passivants of one O vacancy (at O246, a vacancy of O) in a stack of Al₂O₃ on As-terminated In₀.₅Ga₀.₅As(001), by the passivant"], "model": "The clean cell has 247 atoms and is 11.8 × 11.7 Å in the plane. It repeats 20 Å of In₀.₅Ga₀.₅As and 12 Å of amorphous Al₂O₃, with no vacuum. The cell is a periodic stack of 20 Å of In₀.₅Ga₀.₅As(001), at its own r²SCAN lattice in the plane, and 12 Å of amorphous Al₂O₃, of about 3.2 g/cm³. The alloy is ordered, with In and Ga in alternate planes that are normal to the interface. The channel's two faces have 13 As–Al and 4 As–H bonds, and 4 As–As between their own atoms. The film has just enough oxygen to close every shell. The learned potentials NEP89 and PET-MAD melted the film and cooled it over about 110 ps, with restraints that kept the faces' chosen bonds, the layers and a small dipole, and kept it from crystallising. It was chosen from several such quenches for a clean gap and a weak field in the channel, in r²SCAN. r²SCAN made and undid 12 defects in it, to let it settle, and relaxed its atoms and its period. A real interface has many local structures, and this is only one model. Its faces' As was allowed to bond to the film's metal but not to O, which sets a large dipole. Seven As atoms there are threefold. In HSE06 the film's bands, and probably its defects' levels with them, lie 1.7 eV lower against the channel than on a cation-terminated (001) face, and the barrier for electrons is 1.1 eV in place of 2.8. Measured barriers are nearer the latter.", "method": "Plane-wave PAW DFT in our DFT code, with waves that fade out about a cutoff of 510 eV and end at 561, the one k-point (¼, ¼, ¼) and 0.01 eV of Gaussian smearing. The meta-GGA r²SCAN and the screened hybrid HSE06 each relaxed all the atoms, at a fixed lattice. The learned potential PET-MAD, which knows no charge, relaxed 112 starts of the bare defect and 48 with the passivant, and proposed their forms. Rough neutral single points, and then the relaxed states' orbitals, suggested which charges could be stable with the Fermi level between about -1.6 and 1.4 eV on HSE06's scale below. No charge past ±4 was tried, nor past ±2 in a cell that differs from the clean one only by an O atom or an added H. r²SCAN relaxed the likeliest forms, and any that were built by rule, with the charge +2, +1 or 0 when bare and +1, 0 or −1 with the passivant. In each charge that the bare defect or the passivated one held, it also relaxed any new form among the lowest two that another learned potential found from those forms and 32 or more distortions. For the bare and the passivated defect that search had two rounds, whose starts and forms are counted together, repeats included. The second had more and other distortions, and handed up to twice as many forms to r²SCAN. HSE06 relaxed the lowest of them, and further starts. Each charge's lowest state was then solved again with a free spin and a search for lower electronic states. A charge counts only if it stays at the defect, and its periodic images are removed by this study's own solution of Komsa and Pasquarello's model for layered dielectrics. The single points are only of the charges that HSE06 holds. So small a cell can't show a shallow level. A layer's band edges are calculated apart, in the same functional on a k-mesh, and lined up by the potential at its inner atoms. They are the bulk material's, and lack a thin layer's confinement, though a monolayer's are those of the lone sheet. A crystal's have r²SCAN's shift from spin–orbit coupling, which nothing else has, and a glass's lie in the tails of its bands. No energy has vibrations or temperature.", "known_errors": "Against 10 measured activation energies of H₂'s reaction with dangling bonds and of the H's loss, with zero-point terms, HSE06 was 0.35 eV off on average (16% of their size). That missed our marks, but beat predicting no change between like cases. The others' mean misses were: HISS 0.36 eV (17%), r²SCAN 0.39 eV (18%). At the Si and Ge of a channel, its barriers counted from H₂ in the gas were on average 0.33 eV too low (21%), and its energies to free an H atom 0.48 eV too high (18%). Some of the measured barriers count from H₂ dissolved in the oxide, which could move that first error by 0.1 eV (6%) either way. Those are all in Si, SiGe, SiC or SiO₂, and no other material's, passivant's or step's energy was checked. r²SCAN's anharmonic X–H stretches were on average 2.6% from 12 measured ones, some of them on free surfaces. That failed our check, as it did no better between like cases than predicting no change. Against 10 measured levels of dangling bonds at Si and SiC under SiO₂, HSE06 was 0.58 eV off on average (28% of the gap). That failed our check, as it did no better between like cases than predicting no change. On Si its +1/0 levels were on average 0.31 eV too low (28%), and its 0/−1 levels 0.13 eV too high (12%). On SiC those of a C adatom over a second-layer C, which may not be the measured centre, were 2.01 eV too high (62%). Against 46 measured levels of main-group defects in bulk crystals, placed in the middle of such stacks' channels, HSE06 gave a value for 43, and was 0.13 eV off on average (7% of the gap). That missed our marks, but beat predicting no change between like cases. Against 24 measured levels of transition metals placed likewise, HSE06 was 0.18 eV off on average (13% of the gap). That passed our check. Against 9 measured levels in insulators, which are less surely assigned, HSE06 gave a value for 7, and was 0.54 eV off on average (8% of the insulator's calculated gap), mostly too low. That missed our marks, but beat predicting no change between like cases. Against 36 measured valence offsets at insulators, HSE06 was 0.73 eV off on average (36% of their size), mostly too low. That missed our marks, but beat predicting no change between like cases. HSE06's isotropic hyperfine couplings were a median of 22% from 9 measured ones. That missed our marks, but beat predicting no change between like cases. This stack's HSE06 barrier for holes from In₀.₅Ga₀.₅As into amorphous Al₂O₃, as a mean over its interfaces, is 1.17 eV (44%) over one laboratory's measurement. This stack's HSE06 barrier for electrons from the valence edge of In₀.₅Ga₀.₅As into amorphous Al₂O₃, as a mean over its interfaces, is 1.76 eV (52%) under the median of 2 laboratories' measurements. A 4×4 k-mesh moved r²SCAN's formation energies of seven defects by up to 0.03 eV (about 1%) in a stack on Si that is 12 Å wide, and a Si vacancy's by 0.18 eV (about 5%) in one of 11 Å. The search for forms had one round unless the method says two, and it can miss a lower one, above all in a glass. After one round, a harder search put some charge over 0.1 eV lower in r²SCAN in 18 of 70 random defects, by 0.55 eV on average (19% of those formation energies) and up to 1.3. After two, a third round did so in 8 of 50 others, by 0.47 eV on average (23% of those formation energies) and up to 1.0. A state with fewer than two unpaired electrons had our DFT code's light search for lower electronic states, and its standard one lowered none of 180 such states. In 139 defects, VASP's r²SCAN levels on the same structures differed by 0.02 eV on average (0.8% of the first layer's HSE06 gap). In 73 cases drawn at random, a wider search from another seed found a passivated form over 0.1 eV lower in r²SCAN for 21, by up to 3.44 eV (74% of its binding energy). In 69 cases, VASP's r²SCAN binding energy on the same structures differed by 0.03 eV on average (0.5%).", "notes": ["In HSE06's charge −1 the passivated vacancy has moved or spread, by the test that the bare one has. Such a charge's energies and levels include that rearrangement.", "Bare: In HSE06 these atoms have left their sites in the clean stack, by up to 2.2 Å: in charge 0, As103. The energies and levels of such a charge include that rearrangement.", "Bare: No vacancy was annealed. An ionic glass can close up around an ionised one, so charge +2 may reach lower forms, which would raise its levels. In two bulk cells of amorphous IGZO, anneals gained 0.5 to 0.9 eV, though much of that may have been the glass's own ageing.", "Bare: Other charges were tried only in r²SCAN, which gave none that HSE06 took up. This cell can't show a shallow level.", "Bare: The defect may have further levels in its own layer's wider gap, since a charge whose orbital lies in the bands of In₀.₅Ga₀.₅As can't be kept on it here.", "With the passivant: In HSE06 these atoms have left their sites in the clean stack, by up to 1.7 Å: in charge −1, O151. The energies and levels of such a charge include that rearrangement.", "With the passivant: In charge −1 the atoms ended in different forms in HSE06 and r²SCAN, so part of their difference is one of structure.", "With the passivant: The defect may have further levels in its own layer's wider gap, since a charge whose orbital lies in the bands of In₀.₅Ga₀.₅As can't be kept on it here.", "With the passivant: A level within about 1 eV of an edge of amorphous Al₂O₃ may be that of a carrier which the glass traps by itself, beside the defect.", "With the passivant: At a level outside the gap of In₀.₅Ga₀.₅As, one of the two charges would in time give its carrier to those bands. It stays at the defect here, since this thin cell's gap is wider or its own atoms hold it."], "conventions": "Edges, levels and orbitals count from each functional's own valence edge of In₀.₅Ga₀.₅As, where that layer comes nearest to the bare defect. A built-in field makes that edge vary with depth, which moves any energy that changes the charge. A binding energy is what it takes to remove the passivant, and a reaction energy is negative where passivation gives energy off. An energy at an edge or at mid-gap has the Fermi level there in In₀.₅Ga₀.₅As, and each defect in its lowest held charge. Atoms keep their numbers in the clean stack, added ones follow those, and z runs across the layers. Each near atom is at its periodic image nearest the defect, so a bond may cross the cell's edge. An IAO charge is an atom's charge in our DFT code's intrinsic atomic orbitals.", "band_edges_eV": {"HSE06": {"In₀.₅Ga₀.₅As": {"valence": 0.0, "conduction": 0.52}, "amorphous Al₂O₃": {"valence": -4.03, "conduction": 1.41}}, "HISS": {"In₀.₅Ga₀.₅As": {"valence": 0.0, "conduction": 0.84}, "amorphous Al₂O₃": {"valence": -4.64, "conduction": 1.87}}, "TASK": {"In₀.₅Ga₀.₅As": {"valence": 0.0, "conduction": 0.83}, "amorphous Al₂O₃": {"valence": -3.74, "conduction": 2.38}}, "r²SCAN": {"In₀.₅Ga₀.₅As": {"valence": 0.0, "conduction": 0.19}, "amorphous Al₂O₃": {"valence": -3.37, "conduction": 1.0}}, "G₀W₀ from HSE06, in the bulk crystal, on HSE06's scale, with no like correction to the defect's levels": {"known_error": "G₀W₀'s edges aren't shown to be better than the hybrids'. It has no vertex terms or vibrations, its gap of Si is 1.41 eV, or 26% over the 1.12 measured at room temperature, and a start from r²SCAN made seven crystals' gaps 6 to 15% narrower.", "In₀.₅Ga₀.₅As": {"valence": -0.53, "conduction": 0.14}}}, "binding_energy_eV": {"against a free Cl atom": {"with both in charge 0": {"HSE06": 1.58, "HISS": 1.61, "r²SCAN": 1.87}, "at the valence edge": {"HSE06": 2.46, "HISS": 2.68, "r²SCAN": 2.49}, "at mid-gap": {"HSE06": 2.2, "HISS": 2.26, "r²SCAN": 2.4}, "at the conduction edge": {"HSE06": 1.94, "HISS": 2.0, "r²SCAN": 2.3}}}, "reaction_energy_at_mid-gap_eV": {"exchanging atoms with Cl₂ molecules": {"HSE06": -0.89, "HISS": -1.05, "r²SCAN": -1.1}, "from HCl, giving off 1/2 H₂": {"HSE06": 0.09, "HISS": -0.03, "r²SCAN": -0.13}}, "effect on the gap of In₀.₅Ga₀.₅As": {"bare, it is neutral across the gap; with the passivant, it has the charge +1 across the gap, as a fixed charge or an ionised donor": ["HSE06", "r²SCAN"], "bare, it is neutral across the gap; with the passivant, it has a deep level in the gap": ["HISS", "TASK"]}, "lowest_held_charges_as_the_Fermi_level_rises_through_that_gap": {"bare": {"HSE06": ["0"], "HISS": ["0"], "TASK": ["0"], "r²SCAN": ["0"]}, "passivated": {"HSE06": ["+1"], "HISS": ["+1", "−1"], "TASK": ["+1", "−1"], "r²SCAN": ["+1"]}}, "charge_transition_levels_eV": {"bare": "No deep level was found.", "passivated": {"+1/0, which are never the lowest together in HSE06": {"HSE06": 0.88, "HISS": 1.07, "TASK": 0.9, "r²SCAN": 0.62}, "+1/−1": {"HSE06": 0.58, "HISS": 0.76, "TASK": 0.68, "r²SCAN": 0.41}, "0/−1, which are never the lowest together in HSE06": {"HSE06": 0.29, "HISS": 0.45, "TASK": 0.45, "r²SCAN": 0.2}}}, "agreement_of_the_functionals": {"spread_of_the_binding_energy_at_mid-gap": "0.20 eV, or 9% of HSE06's binding energy", "all_give_the_reaction_with_the_elements_one_sign": true}, "bare_at_mid-gap_in_HSE06": [{"charge": "0", "net_spin_moment_mu_B": 0, "atoms": [{"atom": "Al180", "bonds_angstrom": {"O151": 1.786, "O128": 1.789, "O154": 1.843, "As103": 2.432}, "bond_angles_degrees": [93.4, 107.8, 108.1, 111.7, 114.8, 118.3], "iao_charge": 1.15, "iao_charge_in_the_clean_stack": 1.36}, {"atom": "Al114", "bonds_angstrom": {"O191": 1.704, "O132": 1.846, "As103": 2.434, "As102": 2.517}, "bond_angles_degrees": [103.4, 104.7, 106.4, 107.5, 110.7, 123.2], "iao_charge": 0.93, "iao_charge_in_the_clean_stack": 1.11}, {"atom": "Al171", "bonds_angstrom": {"O145": 1.783, "O151": 1.87, "As103": 2.394, "As100": 2.421}, "bond_angles_degrees": [92.5, 95.8, 100.4, 110.5, 125.2, 128.8], "iao_charge": 0.8, "iao_charge_in_the_clean_stack": 1.11}, {"atom": "Ga96", "bonds_angstrom": {"As88": 2.402, "As104": 2.41, "As87": 2.452}, "bond_angles_degrees": [112.2, 118.9, 127.6], "iao_charge": 0.18, "iao_charge_in_the_clean_stack": 0.07}, {"atom": "As103", "bonds_angstrom": {"Al171": 2.394, "Al180": 2.432, "Al114": 2.434, "In95": 2.625}, "bond_angles_degrees": [71.5, 101.7, 109.3, 109.4, 113.0, 133.4], "iao_charge": -0.45, "iao_charge_in_the_clean_stack": -0.18}, {"atom": "As100", "bonds_angstrom": {"Al171": 2.421, "Ga92": 2.447, "In93": 2.621}, "bond_angles_degrees": [97.1, 106.0, 121.1], "iao_charge": -0.34, "iao_charge_in_the_clean_stack": -0.14}, {"atom": "O191", "bonds_angstrom": {"Al210": 1.692, "Al114": 1.704}, "bond_angles_degrees": [137.4], "iao_charge": -0.95, "iao_charge_in_the_clean_stack": -0.89}], "distances_across_the_defect_angstrom": {"Al180–Al171": 2.82, "Al180–Al114": 3.77, "Al114–Al171": 4.03}, "new_bonds_angstrom": {"As100–Al171": 2.42, "As103–Al114": 2.43, "As103–Al180": 2.43, "Al119–O228": 2.27, "O137–Al138": 2.16}, "broken_bonds_angstrom": {"Ga96–As103": 4.53, "As100–As103": 4.34, "Al171–O191": 3.95}, "largest_move_of_a_host_atom_angstrom": {"within 5 Å": 2.17, "beyond": 0.57}, "included_correction_for_periodic_images_eV": -0.02}], "passivated_in_HSE06": [{"charge": "+1", "net_spin_moment_mu_B": 0, "atoms": [{"atom": "Cl248", "bonds_angstrom": {"Al180": 2.234, "Al114": 2.291}, "bond_angles_degrees": [109.7], "iao_charge": -0.12}], "new_bonds_angstrom": {"Al114–Cl248": 2.29, "Al180–Cl248": 2.23}, "largest_move_of_a_host_atom_angstrom": {"within 5 Å": 0.33, "beyond": 0.17}, "included_correction_for_periodic_images_eV": 0.06, "near_atoms_angstrom": {"Cl248": [-0.03, -0.06, -0.03], "Al180": [-1.48, 0.51, 1.57], "Al114": [2.09, 0.52, 0.62], "Al171": [0.08, 2.83, 0.48], "O148": [-0.82, -2.46, 1.39], "O132": [1.92, -0.19, 2.25], "O154": [-0.6, -0.07, 3.0], "O191": [1.8, 2.26, 1.05], "O151": [-1.3, 2.27, 1.64], "O128": [-3.08, -0.06, 1.2], "As103": [-0.36, 2.71, -1.88], "In95": [-1.5, 0.49, -2.93], "As98": [-2.38, -1.69, -1.7], "As102": [3.23, -0.7, -1.16], "Al236": [0.59, -3.41, 0.82], "Al213": [-0.7, -1.88, 3.11], "Al157": [1.07, 0.73, 3.57]}}, {"charge": "0", "net_spin_moment_mu_B": 1, "atoms": [{"atom": "Cl248", "bonds_angstrom": {"Al180": 2.199, "Al114": 2.525}, "bond_angles_degrees": [110.6], "iao_charge": -0.17}, {"atom": "Al114", "bonds_angstrom": {"O132": 1.824, "O191": 1.825, "As102": 2.52, "Cl248": 2.525}, "bond_angles_degrees": [84.4, 86.7, 86.9, 98.4, 116.0, 144.2], "iao_charge": 0.76, "iao_charge_in_the_clean_stack": 1.11}], "new_bonds_angstrom": {"Al114–Cl248": 2.53, "Al180–Cl248": 2.2}, "largest_move_of_a_host_atom_angstrom": {"within 5 Å": 0.59, "beyond": 0.13}, "hirshfeld_spins": {"Al114": 0.3, "Al210": 0.16, "O191": 0.08, "As102": 0.07}, "hyperfine_couplings_MHz": [{"atom": "Al114", "isotope": "Al-27", "isotropic": 516.1, "principal_values": [492.0, 494.3, 561.9]}, {"atom": "As102", "isotope": "As-75", "isotropic": 376.5, "principal_values": [351.9, 370.5, 407.2]}, {"atom": "Ga94", "isotope": "Ga-69", "isotropic": 349.0, "principal_values": [331.7, 333.3, 382.0]}, {"atom": "Al210", "isotope": "Al-27", "isotropic": 197.8, "principal_values": [187.9, 188.5, 217.1]}], "localised_orbitals": [{"eV": 0.1, "spin": "up", "filling": 1.0, "share_on_the_near_atoms": 0.49, "largest_shares": {"Al114": 0.27, "Al210": 0.12, "As102": 0.09, "O191": 0.07}}], "included_correction_for_periodic_images_eV": 0.0}, {"charge": "−1", "net_spin_moment_mu_B": 0, "atoms": [{"atom": "Cl248", "bonds_angstrom": {"Al114": 2.177}, "iao_charge": -0.28}, {"atom": "Al119", "bonds_angstrom": {"O195": 1.812, "O232": 1.858, "O170": 1.891, "Al180": 2.556}, "bond_angles_degrees": [93.3, 97.7, 100.9, 107.4, 120.0, 131.6], "iao_charge": 0.96, "iao_charge_in_the_clean_stack": 1.39}, {"atom": "O151", "bonds_angstrom": {"Al171": 1.758, "Al180": 1.778, "Al157": 1.867}, "bond_angles_degrees": [100.9, 126.7, 131.3], "iao_charge": -0.91, "iao_charge_in_the_clean_stack": -0.91}, {"atom": "Al123", "bonds_angstrom": {"O219": 1.756, "O212": 1.767, "O226": 1.769, "O203": 1.824}, "bond_angles_degrees": [93.8, 103.9, 104.4, 113.2, 118.2, 122.8], "iao_charge": 1.35, "iao_charge_in_the_clean_stack": 1.33}, {"atom": "O204", "bonds_angstrom": {"Al213": 1.852, "Al138": 1.874, "Al109": 1.903, "Al216": 2.202}, "bond_angles_degrees": [87.4, 89.6, 94.9, 102.3, 141.5, 157.0], "iao_charge": -0.89, "iao_charge_in_the_clean_stack": -0.89}, {"atom": "O137", "bonds_angstrom": {"Al178": 1.769, "Al192": 1.829, "Al138": 2.026}, "bond_angles_degrees": [90.4, 108.7, 155.6], "iao_charge": -0.9, "iao_charge_in_the_clean_stack": -0.89}, {"atom": "Al157", "bonds_angstrom": {"O132": 1.766, "O168": 1.81, "O151": 1.867, "O154": 1.901, "O125": 1.964}, "iao_charge": 1.3, "iao_charge_in_the_clean_stack": 1.31}, {"atom": "O139", "bonds_angstrom": {"Al189": 1.709, "Al223": 1.762, "Al158": 2.031}, "bond_angles_degrees": [88.3, 90.8, 138.0], "iao_charge": -0.92, "iao_charge_in_the_clean_stack": -0.89}], "new_bonds_angstrom": {"Al114–Cl248": 2.18, "Al118–O183": 2.06, "Al119–Al180": 2.56, "O125–Al192": 2.28, "O137–Al138": 2.03, "Al138–O154": 2.26, "O139–Al158": 2.03, "O151–Al157": 1.87, "O167–Al173": 2.11, "O204–Al216": 2.2, "Al210–O229": 1.94}, "broken_bonds_angstrom": {"Al119–O151": 3.42, "Al123–O204": 2.49, "O137–Al157": 2.62, "O139–Al155": 3.28, "Al184–O214": 2.74, "Al200–O229": 2.85}, "largest_move_of_a_host_atom_angstrom": {"within 5 Å": 1.66, "beyond": 0.77}, "included_correction_for_periodic_images_eV": 0.04}], "higher_forms_with_the_passivant": {"charge +1": {"HSE06": [{"eV_higher": 0.12, "net_spin_moment_mu_B": 0, "new_bonds_angstrom": {"As100–Al171": 2.52, "Al114–Cl248": 2.34, "Al119–O228": 2.22, "Al180–Cl248": 2.23}, "broken_bonds_angstrom": {"Al171–O191": 3.65, "Al184–O214": 2.54}}], "r²SCAN": [{"eV_higher": 0.15, "net_spin_moment_mu_B": 0, "new_bonds_angstrom": {"As100–Al171": 2.51, "Al114–Cl248": 2.34, "Al119–O228": 2.23, "Al180–Cl248": 2.24}, "broken_bonds_angstrom": {"Al171–O191": 3.62, "Al184–O214": 2.55}}, {"eV_higher": 0.59, "net_spin_moment_mu_B": 0, "new_bonds_angstrom": {"As103–Al180": 2.44, "Al114–Cl248": 2.24, "Al138–O154": 2.05, "Al180–Cl248": 2.33, "O219–Al236": 2.27}, "broken_bonds_angstrom": {"Ga96–As103": 3.91, "O154–Al180": 3.81, "Al184–O214": 2.69}}]}, "charge 0": {"HSE06": [{"eV_higher": 0.07, "net_spin_moment_mu_B": 1, "new_bonds_angstrom": {"Al114–Cl248": 2.42, "Al157–O191": 2.02, "Al180–Cl248": 2.25}, "broken_bonds_angstrom": {"Al184–O214": 2.55, "O191–Al210": 2.53}}], "r²SCAN": [{"eV_higher": 0.06, "net_spin_moment_mu_B": 1, "new_bonds_angstrom": {"Al114–Cl248": 2.42, "Al157–O191": 2.03, "Al180–Cl248": 2.25}, "broken_bonds_angstrom": {"Al184–O214": 2.55, "O191–Al210": 2.51}}]}, "charge −1": {"r²SCAN": [{"eV_higher": 0.05, "net_spin_moment_mu_B": 0, "new_bonds_angstrom": {"Al114–Cl248": 2.18, "Al118–O183": 2.07, "Al119–Al180": 2.56, "O137–Al138": 2.04, "Al138–O154": 2.27, "O139–Al158": 2.05, "O151–Al157": 1.87, "O167–Al173": 2.11, "O204–Al216": 2.22, "Al210–O229": 1.94}, "broken_bonds_angstrom": {"Al119–O151": 3.42, "Al123–O204": 2.5, "O137–Al157": 2.61, "O139–Al155": 3.26, "Al184–O214": 2.74, "Al200–O229": 2.84}}, {"eV_higher": 0.56, "net_spin_moment_mu_B": 0, "new_bonds_angstrom": {"Al114–Cl248": 2.56, "Al180–Cl248": 2.22}, "broken_bonds_angstrom": {"Al171–O191": 3.17, "Al184–O214": 2.5}}]}}, "run_times": ["r²SCAN relaxation in our DFT code, 16 runs (246 to 247 atoms): 140 to 942 s each on 16 vCPUs (AMD EPYC).", "search of the defect's forms with the learned potential PET-MAD, 4 runs (246 to 247 atoms): 146 to 944 s each on 16 vCPUs (AMD EPYC, Intel Xeon).", "r²SCAN single point with a search for lower states in our DFT code, 2 runs (246 to 247 atoms): 108 to 140 s each on 32 vCPUs (AMD EPYC).", "r²SCAN rough single points on the proposed forms in our DFT code, 12 runs (246 to 247 atoms): 31 to 315 s each on 16 vCPUs (AMD EPYC, AMD EPYC 9755, Intel Xeon, Intel Xeon 6975P-C).", "relaxations with a learned potential, and not DFT, 8 runs (246 to 247 atoms): 4 to 23 s each on one shared H100.", "HSE06 relaxation in our DFT code, 2 runs (246 to 247 atoms): 280 to 466 s each on 32 vCPUs (AMD EPYC, Intel Xeon).", "HSE06 single point with a search for lower states in our DFT code (247 atoms): 54 s on one H200.", "HSE06 single point with a search for lower states in our DFT code (246 atoms): 1,334 s on 60 vCPUs (Intel Xeon).", "HISS single point with a search for lower states in our DFT code, 2 runs (246 to 247 atoms): 81 to 82 s each on one H200.", "TASK single point with a search for lower states in our DFT code, 2 runs (246 to 247 atoms): 102 to 144 s each on 32 vCPUs (AMD EPYC).", "r²SCAN relaxation in our DFT code, 17 runs (247 atoms): 15 to 38 s each on one H100.", "r²SCAN single point with a search for lower states in our DFT code, 3 runs (247 atoms): 15 to 21 s each on one H100.", "HSE06 relaxation in our DFT code, 6 runs (247 atoms): 22 to 37 s each on one H100.", "HSE06 single point with a search for lower states in our DFT code, 3 runs (247 atoms): 55 to 76 s each on one H100.", "HISS single point with a search for lower states in our DFT code, 3 runs (247 atoms): 80 to 103 s each on one H100.", "TASK single point with a search for lower states in our DFT code, 3 runs (247 atoms): 19 to 25 s each on one H100."]}